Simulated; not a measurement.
{"formula": "Fe3P6O20", "space_group": "C222_1", "property": "Bader charges", "method": {"name": "r²SCAN+U (U = 2.5 eV on Fe), with Bader's analysis of the density", "program": "our DFT code", "known_error": "In our tests on over 100 crystals, our DFT code's and VASP's mean charges of an element differed by 0.01 e in the median, and by about 0.3 e at most, in perchlorates, where our DFT code's match a calculation with all the electrons."}, "notes": ["Sites are numbered by element in the order of the structure's list, and are given only where an element's atoms differ by 0.05 e or more.", "A Bader charge is not an oxidation state: in a salt it's usually smaller, and in an alloy it also counts how the atoms share the space.", "Our own script averages the atoms' charges, and gives any maximum of the density on a bond between two like atoms of a non-metal or metalloid to those atoms.", "The remaining notes are on the crystal's structure and ground state.", "In our tests on oxides, the gap in r²SCAN with a U missed measured ones by 0.5 eV on average, and was about as often too wide as too narrow.", "r²SCAN+U can choose the wrong magnetic order, or give one to a crystal that really has none."], "caution": "The crystal's structure or ground state is in some doubt; see the notes after the results.", "values": {"mean_charges_e": {"Fe": 2.08, "P": 3.89, "O": -1.48}, "charges_of_unlike_sites_e": {"Fe1": 2.0, "Fe2": 2.13, "Fe3": 2.11, "O1": -1.34, "O2": -1.48, "O3": -1.43, "O4": -1.49, "O5": -1.5, "O6": -1.45, "O7": -1.47, "O8": -1.58, "O9": -1.59, "O10": -1.45}, "mean_basin_volumes_Å3": {"Fe": 8.1, "P": 2.8, "O": 16.7}}, "structure": {"cell": {"a": 10.139, "b": 13.308, "c": 12.197}, "sites": [["Fe", "4a", 0.1444, 0, 0], ["Fe", "4b", 0, 0.2491, 0.25], ["Fe", "4b", 0, 0.7124, 0.25], ["P", "8c", 0.057, 0.2003, 0.5158], ["P", "8c", 0.2314, 0.1295, 0.6813], ["P", "8c", 0.2408, 0.0691, 0.227], ["O", "8c", 0.019, 0.2861, 0.5936], ["O", "8c", 0.0365, 0.1118, 0.9774], ["O", "8c", 0.0781, 0.2422, 0.4033], ["O", "8c", 0.1248, 0.3562, 0.2006], ["O", "8c", 0.1305, 0.1435, 0.2148], ["O", "8c", 0.1314, 0.3914, 0.771], ["O", "8c", 0.1382, 0.1831, 0.7571], ["O", "8c", 0.1948, 0.0133, 0.683], ["O", "8c", 0.198, 0.1589, 0.5576], ["O", "8c", 0.2422, 0.4894, 0.6196]], "relaxed_in": "r²SCAN+U (U = 2.5 eV on Fe)", "starting_structure": "a calculated one from the Materials Project"}, "ground_state": {"method": "r²SCAN+U", "program": "our DFT code", "energy_above_hull_meV_per_atom": 47, "magnetic_order": "ferrimagnetic", "kind_of_order_is_decided_in_this_method": false}, "notes_on_the_results": {"notes": ["The basins leave out 9% of the cell, where the density is under 0.001 electrons per bohr³.", "The remaining notes are on the crystal's structure and ground state.", "The magnetic order is undecided, since the lowest states are too close to rank with confidence."]}, "run_times": {"this_property": ["Our DFT code, r²SCAN+U single point with Bader charges (58 atoms, 48 k-points, spin-polarised): 3.0 min on 16 vCPUs (AMD EPYC)."]}}